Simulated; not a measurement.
{"formula": "InB3O6", "space_group": "C2", "property": "Seebeck coefficient against doping and temperature", "of": {"carriers": "electrons"}, "method": {"name": "Boltzmann equation at a constant relaxation time, on HSE06's bands with spin–orbit coupling, as our own script fitted them to its levels and r²SCAN's", "program": "The DFT code and BoltzTraP2 26.3.1", "known_error": "In our only tests with gaps over 1 eV in r²SCAN, on three oxides and TiCoSb, whose gaps reach 2.2 eV, it fell short of all 14 measured coefficients, typically by a third."}, "notes": ["BoltzTraP2 interpolated the bands from 199 k-points that symmetry leaves distinct, and misses further points near the edges by about 1 meV.", "Each mass is that of one parabolic band with as many electrons and the same conductivity or Seebeck coefficient.", "The values without an axis are for grains of all orientations side by side. In so low a symmetry the axes are the conductivity's principal ones, which are found anew at each doping and temperature.", "While one sign of carrier conducts, the coefficient depends on how the relaxation time changes with energy, and not on its length. The second set of values has scattering in proportion to the density of states, which in doped crystals missed measurements by more, nearly always falling short, and sometimes had the wrong sign.", "The highest power factor is sought among the dopings of 10¹⁷ to 10²¹ per cm³ that give the coefficient the carriers' own sign, and leave the Fermi level within 0.5 eV of the gap.", "Doping only moves the Fermi level in the static crystal's bands, which is crude at 10²¹ per cm³. Phonon drag and polarons are left out, and whether the crystal can be so doped or so heated isn't calculated.", "The remaining notes are on the crystal's structure and ground state.", "The gap in r²SCAN is typically 20 to 30% too narrow, by our tests."], "caution": "Some of these results are doubtful; see the notes after them.", "structure": {"cell": {"a": 6.169, "b": 5.973, "c": 6.522, "beta": 93.1}, "sites": [["In", "2a", 0, 0, 0], ["B", "2b", 0, 0.9042, 0.5], ["B", "4c", 0.2184, 0.2054, 0.7054], ["O", "4c", 0.0514, 0.0472, 0.6829], ["O", "4c", 0.1851, 0.7701, 0.4622], ["O", "4c", 0.2475, 0.7648, 0.0918]], "relaxed_in": "r²SCAN", "starting_structure": "a calculated one, made by putting other elements into a structure from the Materials Project or the Crystallography Open Database and relaxing it with the learned potential PET-OMat"}, "values": {"net_doping_per_cm3": [1e+18, 1e+19, 1e+20, 1e+21], "seebeck_coefficient_microvolt_per_K": {"300 K": [-430, -237, -82, null], "600 K": [-520, -324, -145, null], "900 K": [-574, -377, -190, null]}, "seebeck_coefficient_with_scattering_by_density_of_states_microvolt_per_K": {"300 K": [-379, -192, -54, null], "600 K": [-470, -275, -104, null], "900 K": [-522, -325, -142, null]}, "seebeck_coefficient_by_axis_microvolt_per_K": {"best conducting": {"300 K": [-428, -236, -81, null], "600 K": [-518, -321, -142, null], "900 K": [-570, -373, -186, null]}, "second": {"300 K": [-430, -238, -83, null], "600 K": [-522, -325, -146, null], "900 K": [-576, -378, -190, null]}, "third": {"300 K": [-430, -238, -83, null], "600 K": [-522, -326, -147, null], "900 K": [-577, -380, -193, null]}}, "conductivity_over_relaxation_time_1e18_per_ohm_m_s": {"300 K": [0.045, 0.45, 4.3, null], "600 K": [0.044, 0.43, 4.2, null], "900 K": [0.042, 0.42, 4.1, null]}, "conductivity_over_relaxation_time_by_axis_1e18_per_ohm_m_s": {"best conducting": {"300 K": [0.05, 0.49, 4.7, null], "600 K": [0.047, 0.47, 4.5, null], "900 K": [0.045, 0.44, 4.3, null]}, "second": {"300 K": [0.044, 0.44, 4.3, null], "600 K": [0.043, 0.43, 4.2, null], "900 K": [0.042, 0.42, 4.1, null]}, "third": {"300 K": [0.042, 0.42, 4.0, null], "600 K": [0.041, 0.41, 4.0, null], "900 K": [0.04, 0.39, 3.9, null]}}, "fermi_level_above_the_conduction_band_bottom_eV": {"300 K": [-0.06, 0.0, 0.12, null], "600 K": [-0.18, -0.06, 0.1, null], "900 K": [-0.33, -0.14, 0.07, null]}, "conductivity_mass_in_electron_masses": {"300 K": [0.62, 0.63, 0.65, null], "600 K": [0.65, 0.65, 0.67, null], "900 K": [0.67, 0.67, 0.69, null]}, "seebeck_mass_in_electron_masses": {"300 K": [0.61, 0.61, 0.62, null], "600 K": [0.62, 0.62, 0.62, null], "900 K": [0.62, 0.62, 0.63, null]}, "highest_power_factor_over_relaxation_time_1e10_W_per_m_K2_s": {"300 K": 3.2, "600 K": 8.8, "900 K": 16}, "doping_at_that_power_factor_per_cm3": {"300 K": 4e+19, "600 K": 1e+20, "900 K": 2e+20}, "seebeck_coefficient_at_that_power_factor_microvolt_per_K": {"300 K": -130, "600 K": -134, "900 K": -138}, "gap_of_these_bands_eV": 5.27}, "ground_state": {"method": "r²SCAN", "program": "dft", "energy_above_hull_meV_per_atom": 43, "magnetic_order": "none"}, "notes_on_the_results": {"notes": ["The bands are r²SCAN's, corrected by a fit to HSE06's own levels at 65 k-points. Near the edges the fit misses a point that is left out of it by about 4 meV, on average.", "The bands have a gap of 5.27 eV, against a gap of 4.14 eV in r²SCAN with spin–orbit coupling.", "Within 0.3 eV of their bottom, the conduction bands have minima at Γ (one valley).", "A null Seebeck coefficient at one doping is where the Fermi level would lie over 0.5 eV beyond the gap, which wasn't calculated."]}, "run_times": {"this_property": ["r²SCAN+SOC single point with band energies, 5 runs (10 atoms, 72 k-points): from 8 s (bands at 17 k-points) to 31 s (bands at 95 k-points) on 16 vCPUs (Intel Xeon), summing to 86 s.", "Gaussian-process model of a hybrid's correction to the bands, 3 runs: 2 to 3 s each on 4 vCPUs, summing to 7 s.", "HSE06+SOC single point with band energies, 2 runs (10 atoms, 48 k-points, light settings): 92 s (bands at 20 k-points) and 99 s (bands at 28 k-points) on 16 vCPUs (Intel Xeon).", "BoltzTraP2, band interpolation and Boltzmann transport (10 atoms, 14 bands, 199 irreducible k-points): 10 s on 4 vCPUs (Intel Xeon).", "BoltzTraP2, band interpolation and search for valleys (10 atoms, 14 bands, 199 irreducible k-points): 4 s on 4 vCPUs (Intel Xeon).", "Together these used 75 vCPU-minutes."]}}